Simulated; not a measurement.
{"formula": "ScPt2Sn", "space_group": "Fm-3m", "property": "vacancy", "of": {"defect": "Sn vacancy", "charge": 0}, "method": {"name": "r²SCAN supercell, relaxed in a fixed cell", "program": "dft", "known_error": "In 25 pure metals the vacancy's energy was 0.3 eV from the measured one on average and up to 1.1 eV off; no alloy or metallic compound was checked, and of magnetic compounds only two oxides, whose O vacancies were 0.3 and 0.9 eV too high."}, "notes": ["The values leave out spin–orbit coupling.", "The remaining notes are on the crystal's structure and ground state.", "A real form can lie above another if it is made at high pressure or temperature. DFT can also misrank two forms, as r²SCAN puts rutile above anatase, and hcp Co above bcc."], "caution": "The crystal's structure or ground state is in some doubt; see the notes after the results.", "values": {"formation_energy_with_its_atom_put_in_its_element_eV": null, "element_as": null, "change_of_net_moment_muB": null}, "structure": {"cell": {"a": 6.569}, "sites": [["Sc", "4a", 0, 0, 0], ["Pt", "8c", 0.25, 0.25, 0.25], ["Sn", "4b", 0.5, 0.5, 0.5]], "relaxed_in": "r²SCAN", "starting_structure": "a measured one from the Crystallography Open Database"}, "ground_state": {"method": "r²SCAN", "program": "dft", "energy_above_hull_meV_per_atom": 97, "magnetic_order": "none"}, "notes_on_the_results": {"notes": ["Its energy isn't settled. One Pt lies 7.2 Å away, about as far as the supercell reaches, yet its bond to one Pt, which is 7.2 Å from the defect, goes from 3.70 to 4.20 Å. So the distortion may be that of the defect and its copies together, and a lone one's may differ. The crystal itself has a lower form, into which the defect lets it relax. With the atom put back, the supercell of 48 atoms relaxes to 8 meV per atom under the crystal, or 0.36 eV in all. There Pt has moved furthest, by 0.34 Å, and to within 0.1 Å the space group is C2/m. In a metal, so small a gain may come from the sampling of k-points. In a supercell of 48 atoms that repeats every 9.3 Å, the calculation gave 1.61 eV for the vacancy, against grey Sn (space group Fd-3m). The vacancy is set against the supercell relaxed without it, which lies 0.36 eV under the undistorted crystal. A lone vacancy's energy in this crystal may be very different, so nothing here counts as a value. A learned potential (PET-OMat) finds the crystal itself ready to distort, as DFT does, so DFT started from the undistorted crystal. Other minima weren't looked for, and one may be lower.", "The remaining notes are on the crystal's structure and ground state.", "Another structure of this formula, one built by analogy with a form of YPt₂Sn, in space group P6_3/mmc, lies 81 meV per atom below the crystal."]}, "run_times": {"this_property": ["The learned potential PET-OMat, relaxations of a supercell with a vacancy (47 atoms, 1 defect position): 26 s on 16 vCPUs (AMD EPYC).", "r²SCAN relaxation in a fixed cell, 2 runs (18 k-points, 8 steps): 5 s (48 atoms) and 6 s (47 atoms) on one H100 GPU.", "r²SCAN single point, 3 runs: from 3 s (4 atoms, 6×6×6 k-mesh) to 1.9 min (47 atoms, 18 k-points, spin-polarised) on 4 vCPUs (Intel Xeon 6975P-C), summing to 2.9 min.", "r²SCAN single point, 3 runs: from 30 s (47 atoms, 18 k-points, spin-polarised) to 1.7 min (48 atoms, 192 k-points) on 16 vCPUs (Intel Xeon), summing to 3.5 min.", "Together these used 75 vCPU-minutes and 12 s of an H100.", "Its runs, timed or not, include those on the perfect crystal, but not any shared ones behind its element's energy."]}}